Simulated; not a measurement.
{"formula": "Sr2AgO3", "space_group": "Immm", "property": "optical response and colour of a metal", "method": {"name": "r²SCAN", "program": "dft", "known_error": "In our tests on 21 metals, its reflectance near 633 nm missed the measured one by 4 percentage points in the median, but by 19 to 28 in copper, TiN and AuAl₂, and in an earlier test by 38 in VN."}, "notes": ["The spectrum is that of independent particles, without local fields or spin–orbit coupling. The free electrons' damping isn't calculated, but taken as 0.1 eV. The transitions between bands are smeared by 0.1 eV, and their lifetimes, which would smooth peaks and dips, are left out.", "A reflectance is a flat surface's at normal incidence, and the colour is that of its mirror reflection in daylight. They and ε are means over polarisations. The film is free-standing and has that mean ε, and the sunlight is AM1.5G. The sphere is far smaller than the wavelength, and a value for a range is a mean over photon energy. The dip is the lowest clear local minimum from 390 to 750 nm, and its place is only rough.", "The lowest plasmon is taken as the first energy at which ε₁ rises through zero with an ε₂ under 2, or under 5 if that zero is sharp. The strongest peak of energy loss can lie far higher."], "caution": "Some of these results are doubtful; see the notes after them.", "values": {"unscreened_plasma_energy_of_free_electrons_eV": 2.72, "least_unscreened_plasma_energy_over_polarisations_eV": 0.15, "polarisation_of_plasmon_and_onset": "along b", "lowest_plasmon_eV": 2.19, "interband_onset_eV": 2.97, "width_of_clear_window_above_plasmon_eV": 0.78, "reflectance_percent": {"450 nm": 14, "550 nm": 15, "633 nm": 38, "650 nm": 39}, "permittivity_at_633_nm": {"ε1": 3.5, "ε2": 0.13}, "dip_in_reflectance": {"wavelength_nm": 510, "reflectance_percent": 13}, "interband_ε2": {"0.5 eV": 0.0, "0.75 eV": 0.0, "1 eV": 0.0, "1.25 eV": 0.0, "1.5 eV": 0.0, "2 eV": 0.05, "3 eV": 1.2, "5 eV": 2.3}, "colour_CIELAB": {"L*": 54, "a*": 24, "b*": 17, "C*": 29}, "sunlight_absorbed_by_an_opaque_piece_percent": 67, "daylight_through_a_10_nm_film_percent": 90, "width_of_hyperbolic_range_eV": 1.84, "absorption_of_a_small_sphere_in_water_um2_per_um3": {"400 to 700 nm": 4.8, "700 to 1350 nm": 18}, "mean_interband_ε2_from_800_to_2500_nm": 0.0}, "structure": {"cell": {"a": 3.466, "b": 4.157, "c": 13.043}, "sites": [["Ag", "2a", 0, 0, 0], ["Sr", "4i", 0, 0, 0.3511], ["O", "2d", 0.5, 0, 0.5], ["O", "4i", 0, 0, 0.1634]], "relaxed_in": "r²SCAN", "starting_structure": "a calculated one, made by putting other elements into a structure from the Materials Project or the Crystallography Open Database and relaxing it with the learned potential PET-OMat"}, "ground_state": {"method": "r²SCAN", "program": "dft", "energy_above_hull_meV_per_atom": 0, "magnetic_order": "none"}, "notes_on_the_results": {"notes": ["The free electrons' plasma energy is 2.72 eV (0.2 along a, 4.7 along b and 0.3 along c). The plasmon is given for light polarised along b, where the crystal conducts best. With the transitions between bands, the lowest plasmon lies at 2.19 eV, where that polarisation's ε₁ rises through zero and ε₂, with the free electrons' part, is 0.24. By axis, the lowest plasmons are: none under 8 eV along a, 2.19 eV along b and 4.40 eV along c.", "Up to 8 eV, the mean ε₂ of the transitions between bands has local peaks of 6.2 at 3.9 eV and 2.5 at 5.3 eV. For light polarised along b, the ε₂ of the transitions between bands first reaches 1 at 2.97 eV. It stays under 1 from the plasmon up to 2.97 eV, which is a clear window of 0.78 eV.", "At 633 nm, by axis, ε is 4.3 + 0.01i along a, −1.3 + 0.31i along b and 7.5 + 0.08i along c. Depending on the polarisation, it reflects 12% along a, 80% along b and 22% along c, a contrast of 68 points.", "Between 0.5 and 5 eV, a small sphere of it in water absorbs with its most prominent peak at 1.68 eV, where its cross-section for each volume is 129 μm² per μm³ and ε is −3.5 + 0.46i for the polarisation that absorbs most. The sphere's plasmon needs ε₁ near −3.5 and a small ε₂.", "From 0.3 eV, the lowest energy that is looked at, to 2.14 eV the crystal is hyperbolic: ε₁ is negative for one polarisation and positive for another, and in both larger in size than ε₂. The loss matters least at 1.32 eV, where ε is 4.1 + 0.00i along a, −8.5 + 0.95i along b and 6.2 + 0.00i along c. Its upper end is set by the negative ε₁, and just beyond it ε is −0.23 + 0.24i along b.", "Its free electrons move almost only along one direction. Such a metal often opens a gap by a Peierls distortion, which needs a larger cell or less symmetry than the relaxation allows.", "The remaining notes are on the crystal's structure and ground state.", "By the formula's charges, there are holes on its Ag or its anions, which r²SCAN may spread too far. So the real crystal may have moments or a gap, as most other salts with such holes do in our calculations."]}, "run_times": {"this_property": ["r²SCAN single point with independent-particle optics (6 atoms, 640 k-points, 39 empty bands, k·p interpolation between the k-points): 18 min on 4 vCPUs (AMD EPYC)."]}}